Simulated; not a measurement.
{"formula": "Si2ON2", "space_group": "Cmc2_1", "property": "relaxed structure and ground state", "method": {"name": "HSEsol", "program": "dft", "in_general": "The crystal is relaxed with density functional theory in a plane-wave PAW code, using HSEsol, a hybrid of PBEsol with a quarter of exact exchange at short range, with spin. DFT starts from a learned potential's guess (PET-MAD or PET-OMat) where that lies near the starting structure, and from the starting structure too where the guess goes far. A few collinear magnetic orders are tried wherever a moment survives, and the relaxation keeps the starting symmetry unless such an order lowers it. All this is at 0 K, for perfectly ordered crystals, without zero-point energy, spin–orbit coupling, a Hubbard U or long-range dispersion forces. Here r²SCAN relaxes each crystal first and searches its magnetic orders. HSEsol then relaxes it again on a coarser k-mesh, and its energy is corrected to the usual mesh by the change that r²SCAN shows between the two. In HSE06, where we tested it, that leaves an error of about 2 meV per atom in an insulator, and up to 20 in a metal. Where both functionals give a crystal no moments and a gap of over 0.15 eV, and r²SCAN shows that the coarser mesh displaces its structure, that is corrected in the same way.", "caveats": ["HSEsol keeps HSE06's screening length, which HSE06's authors chose partly by its agreement with 13 solids' measured band gaps, and this crystal may have been among them."]}, "structure": {"cell": {"a": 8.858, "b": 5.487, "c": 4.838}, "sites": [["Si", "8b", 0.1769, 0.1504, 0], ["O", "4a", 0, 0.2082, 0.0501], ["N", "8b", 0.2192, 0.1237, 0.6555]], "relaxed_in": "HSEsol", "starting_structure": "a measured one from the Crystallography Open Database", "before_relaxation": {"space_group": "Cmc2_1", "cell": {"a": 8.872, "b": 5.492, "c": 4.849}, "sites": [["Si", "8b", 0.1768, 0.1511, 0], ["O", "4a", 0, 0.2127, 0.0515], ["N", "8b", 0.219, 0.1229, 0.6548]]}}, "values": {"volume_Å3_per_atom": 11.76, "density_g_per_cm3": 2.83, "formation_energy_eV_per_atom": -1.837, "band_gap_eV": 6.55, "least_direct_gap_eV": 6.55, "magnetic_order": "none"}, "measured": ["Measured at an unlisted temperature: a = 8.872 Å, b = 5.492 Å and c = 4.849 Å (Sjöberg et al., Acta Crystallographica C, 1991; COD 2000185). The relaxed volume is 0.5% smaller. In the measured cell, the relaxed fractional coordinates put every atom within 0.03 Å of its measured place."], "notes_on_the_results": {"notes": ["Relaxed Si₂ON₂: space group Cmc2_1, 10 atoms in the primitive cell, 11.76 Å³ per atom, 2.83 g/cm³", "Neighbours: Si has 1 O at 1.62 Å and 3 N (1 at 1.71 and 2 at 1.72 Å) [SiON₃ tetrahedron]. O has 2 Si at 1.62 Å (151° apart). N has 3 Si (1 at 1.71 and 2 at 1.72 Å). The shortest Si–Si distance is 2.93 Å.", "Formation energy: −1.837 eV per atom, from Si (space group Fd-3m), O₂ molecules and N₂ molecules.", "Magnetism: no moments.", "r²SCAN had relaxed the crystal to 11.87 Å³ per atom.", "Band gap (HSEsol): 6.55 eV, direct, at Γ. On this structure r²SCAN's gap is 5.65 eV, and direct."]}, "run_times": {"this_calculation": ["r²SCAN single point, 4 runs (10 atoms): from 4 s (36 k-points) to 9 s (360 k-points) on 4 vCPUs, summing to 26 s.", "r²SCAN relaxation (10 atoms, 72 k-points, 6 steps): 13 s on 4 vCPUs (Intel Xeon Platinum 8259CL).", "HSEsol relaxation (10 atoms, 36 k-points, 7 steps): 66 s on 16 vCPUs (Intel Xeon).", "r²SCAN single point with band energies, 2 runs (10 atoms, 96 k-points): 6 s (bands at 4 k-points) and 11 s (bands at 100 k-points) on 4 vCPUs (AMD EPYC).", "HSEsol single point (10 atoms, 60 k-points): 12 s on 16 vCPUs (AMD EPYC).", "Together these used 25 vCPU-minutes."]}}